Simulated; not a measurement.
{"formula": "Ca3Pd8In", "space_group": "R3m", "property": "Bader charges", "method": {"name": "r²SCAN, with Bader's analysis of the density", "program": "our DFT code", "known_error": "In our tests on over 100 crystals, our DFT code's and VASP's mean charges of an element differed by 0.01 e in the median, and by about 0.3 e at most, in perchlorates, where our DFT code's match a calculation with all the electrons."}, "notes": ["Sites are numbered by element in the order of the structure's list, and are given only where an element's atoms differ by 0.05 e or more.", "A Bader charge is not an oxidation state: in a salt it's usually smaller, and in an alloy it also counts how the atoms share the space.", "Our own script averages the atoms' charges, and gives any maximum of the density on a bond between two like atoms of a non-metal or metalloid to those atoms.", "Electrons between the atoms, as in an electride, count as an atom's unless the density has a maximum there."], "structure": {"cell": {"a": 5.383, "c": 26.436}, "sites": [["Ca", "3a", 0, 0, 0], ["Ca", "3a", 0, 0, 0.1276], ["Ca", "3a", 0, 0, 0.5071], ["Pd", "3a", 0, 0, 0.3153], ["Pd", "3a", 0, 0, 0.8156], ["Pd", "9b", 0.1665, 0.8335, 0.8996], ["Pd", "9b", 0.1676, 0.8324, 0.3982], ["In", "3a", 0, 0, 0.6295]], "relaxed_in": "r²SCAN", "starting_structure": "a calculated one from the Alexandria database"}, "values": {"mean_charges_e": {"Ca": 1.38, "Pd": -0.57, "In": 0.42}, "charges_of_unlike_sites_e": {"Pd1": -0.47, "Pd2": -0.67, "Pd3": -0.55, "Pd4": -0.6}, "mean_basin_volumes_Å3": {"Ca": 13.3, "Pd": 20.1, "In": 20.8}}, "ground_state": {"method": "r²SCAN", "program": "our DFT code", "energy_above_hull_meV_per_atom": 37, "magnetic_order": "none"}, "run_times": {"this_property": ["Our DFT code, r²SCAN single point with Bader charges (12 atoms, 500 k-points): 53 s on 4 vCPUs (AMD EPYC)."]}}